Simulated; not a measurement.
{"formula": "Cu2CdSiTe2S2", "space_group": "Fmm2", "property": "point defect", "of": {"defect": "Li on Cd's site"}, "method": {"name": "HSE06 supercell at one k-point, with the atoms held where r²SCAN left them after a search in PBEsol, and corrected for its size", "program": "VASP 6.6.1, with our DFT code for the band gap and the permittivities, and pydefect 0.10.1 for the correction"}, "notes": ["Charges from +1 to −1 were calculated, in a supercell of 48 atoms whose images lie 10.7 Å apart. There, at one mean-value k-point, away from Γ, VASP relaxed eight defect structures with PBEsol, and then, with r²SCAN, the best at each charge that the defect held. A relaxation stops, often at its first step in the second functional, once it is predicted to gain under 4 meV more in the first or 8 meV in the second, and that gain is counted. One that runs out of steps may have up to 50 meV left. The size correction (after Kumagai and Oba) uses a static permittivity of 10.9 to 12.3 by axis.", "Only the nearest neighbours are listed, so longer bonds may be left out.", "A shallow level's depth isn't the hybrid's own, since the model takes its mass and permittivity from the study in r²SCAN.", "The remaining notes are on the crystal's structure and ground state.", "r²SCAN puts Cu's and Ag's filled d levels too high, so such a compound's gap is typically 0.6 to 1.1 eV too narrow, and can close."], "caution": "Some of these results are doubtful; see the notes after them.", "values": {"host_band_gap_eV": 1.17, "stable_charges": [0, -1], "transition_levels": [{"charges": "0/-1", "above_valence_band_eV": 0.05, "below_conduction_band_eV": 1.12, "kind": "shallow acceptor"}]}, "structure": {"cell": {"a": 8.194, "b": 8.265, "c": 11.006}, "sites": [["Cu", "8b", 0.25, 0.25, 0], ["Cd", "4a", 0, 0, 0.2079], ["Si", "4a", 0, 0, 0.7114], ["Te", "8c", 0, 0.231, 0.859], ["S", "8d", 0.2143, 0, 0.5947]], "relaxed_in": "r²SCAN", "starting_structure": "a calculated one from the Open Quantum Materials Database"}, "ground_state": {"method": "r²SCAN", "program": "our DFT code", "energy_above_hull_meV_per_atom": 77, "magnetic_order": "none"}, "notes_on_the_results": {"notes": ["VASP then ran HSE06 on two of the defect's structures and on the perfect cell, with the atoms held. Those are the states that were stable in r²SCAN or might become so, and the hybrid hasn't tested any other charge. The valence-band top is the perfect cell's highest level, moved by r²SCAN's step from its k-point to the true top, and the gap of 1.2 eV is HSE06's by our DFT code. These values leave out spin–orbit coupling, which narrows the ground state's gap by 0.02 eV.", "As the Fermi level rises through the gap, the defect's charge goes from 0 to −1. (0/−1) is shallow: no deeper state of its hole was found, and a hydrogen-like model with a calculated band mass of 0.53 free-electron masses binds it by roughly 0.052 eV. No positive state was found to be stable in the gap.", "Counting from the valence-band top, the study from r²SCAN's energies, in the same gap, has (0/−1) shallow, about 0.052 eV from the valence-band top by a hydrogen-like model.", "At a charge of −1, it has 2 S at 2.57 Å and 2 Te at 2.77 Å, where Cd had 2 S at 2.65 Å and 2 Te at 2.78 Å, and lies 0.3 Å off the site.", "In HSE06 some of the charge is in a band at a charge of 0, so that state is left out.", "These further numbers aren't settled. A state at a charge of 0 isn't counted, since some of the charge is in a band. If it is counted, then by HSE06's own states, at 0 and −1, (0/−1) lies 0.25 eV above the valence-band top. The energy of so spread a hole depends on the cell. At its one k-point, the perfect crystal's highest filled level lies 0.07 eV below the valence-band top, and the hole gains up to 0.12 eV by exchange with itself."], "on_the_method": {"known_error": "Only two deep acceptors' levels were checked, which were 0.06 and 0.13 eV deeper than measured."}}, "run_times": {"this_property": ["Our DFT code, r²SCAN single point (8 atoms, 4×4×4 k-mesh): 12 s on 4 vCPUs (AMD EPYC).", "Our DFT code, HSE06 single point with band energies (8 atoms, 75 k-points, bands at 1 k-point): 56 s on 16 vCPUs (AMD EPYC).", "Our DFT code, r²SCAN single point with band energies (8 atoms, 5×5×5 k-mesh, bands at 4 k-points): 17 s on 4 vCPUs (AMD EPYC).", "Our DFT code, r²SCAN DFPT Γ-point phonons, permittivity and Born charges with their ground state (8 atoms, 200 k-points, further k-points of its own for the field's response): 84 s on 16 vCPUs (AMD EPYC).", "pydefect, finite-size charge corrections, 8 runs: 2 to 3 s each on 4 vCPUs (AMD EPYC), summing to 17 s.", "Its runs, timed or not, include those on the perfect crystal, and the semilocal search for the defect's structures."]}}